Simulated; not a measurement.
{"formula": "C30H48O2", "space_group": "P-1", "property": "refractive index and optical absorption", "method": {"name": "r²SCAN+rVV10 by independent particles, moved to HSE06's gap, without excitons, local fields, phonons or spin–orbit coupling", "program": "dft", "known_error": "In our tests on three crystals of molecules or rare-gas atoms the refractive index was 6 to 9% too high, partly because their relaxed cells are denser than the measured ones."}, "notes": ["Local fields, which are strong in a molecule or a molecular ion, would lower the index most along its bonds, and can halve the birefringence, though they hardly changed a carbonate's.", "The onsets rest on HSE06's gap, which is too narrow in such crystals, and leave out excitons, which lower a real edge and so take back much of that error, or reverse it. In our two tests, that gap lay 0.3 and 0.4 eV above the measured edge of absorption.", "Coordinates of k are in the reciprocal axes of the conventional cell.", "The remaining notes are on the crystal's structure and ground state.", "In a crystal of molecules, the gap in r²SCAN+rVV10 was typically 35 to 45% narrower than by G₀W₀ in our tests."], "caution": "Some of these results are doubtful; see the notes after them.", "structure": {"cell": {"a": 7.247, "b": 9.117, "c": 10.245, "alpha": 69.09, "beta": 77.16, "gamma": 89.85}, "sites": [["C", "2i", 0.0459, 0.2567, 0.0333], ["C", "2i", 0.0435, 0.1986, 0.5143], ["C", "2i", 0.0659, 0.9498, 0.0321], ["C", "2i", 0.0801, 0.6712, 0.5466], ["C", "2i", 0.0738, 0.7954, 0.0306], ["C", "2i", 0.1775, 0.1602, 0.0976], ["C", "2i", 0.1784, 0.2455, 0.5896], ["C", "2i", 0.1882, 0.0092, 0.0968], ["C", "2i", 0.2166, 0.718, 0.6211], ["C", "2i", 0.3012, 0.1153, 0.6519], ["C", "2i", 0.3342, 0.5854, 0.6874], ["C", "2i", 0.4103, 0.5018, 0.1744], ["C", "2i", 0.4418, 0.9652, 0.2155], ["C", "2i", 0.4377, 0.1657, 0.7246], ["C", "2i", 0.4699, 0.6312, 0.7633], ["H", "2i", 0.0108, 0.4339, 0.3771], ["H", "2i", 0.0467, 0.9073, 0.41], ["H", "2i", 0.0401, 0.3749, 0.0352], ["H", "2i", 0.0963, 0.28, 0.6762], ["H", "2i", 0.1247, 0.1644, 0.427], ["H", "2i", 0.1363, 0.7576, 0.7047], ["H", "2i", 0.1599, 0.6363, 0.4594], ["H", "2i", 0.174, 0.7203, 0.0804], ["H", "2i", 0.2099, 0.011, 0.7291], ["H", "2i", 0.2698, 0.2056, 0.1465], ["H", "2i", 0.2391, 0.4827, 0.7639], ["H", "2i", 0.2699, 0.3507, 0.5139], ["H", "2i", 0.3116, 0.8203, 0.5441], ["H", "2i", 0.3115, 0.4672, 0.1218], ["H", "2i", 0.3271, 0.5388, 0.2585], ["H", "2i", 0.3581, 0.2008, 0.8112], ["H", "2i", 0.3618, 0.0026, 0.301], ["H", "2i", 0.3817, 0.079, 0.5657], ["H", "2i", 0.3882, 0.6676, 0.8488], ["H", "2i", 0.4154, 0.5462, 0.6036], ["H", "2i", 0.4372, 0.2649, 0.3133], ["H", "2i", 0.4695, 0.7312, 0.3528], ["H", "2i", 0.4703, 0.9321, 0.868], ["H", "2i", 0.4998, 0.6054, 0.0948], ["O", "2i", 0.3111, 0.9084, 0.1544]], "relaxed_in": "r²SCAN+rVV10", "starting_structure": "a measured one from the Crystallography Open Database"}, "values": {"refractive_index_at_long_wavelengths": 1.7, "electronic_permittivity": 2.89, "refractive_index_at_589_nm": 1.74, "refractive_index_at_589_nm_by_polarisation": {"at 48° from c": 1.6, "at 44° from a": 1.79, "at 36° from b": 1.83}, "birefringence_at_long_wavelengths": 0.19, "birefringence_at_589_nm": 0.23, "abbe_number": 22, "onset_of_direct_absorption_at_1_per_μm_eV": 3.85, "onset_above_band_gap_eV": 0.01, "onset_of_direct_absorption_at_10_per_μm_eV": 3.86, "direct_absorption_at_589_nm_per_μm": 0, "efficiency_of_an_ideal_solar_cell_0.5_μm_thick_by_direct_absorption_percent": 0.2}, "ground_state": {"method": "r²SCAN+rVV10", "program": "dft", "energy_above_hull_meV_per_atom": 81, "magnetic_order": "none"}, "notes_on_the_results": {"notes": ["Every transition is moved up by 0.69 eV, which makes the least direct gap 3.85 eV, as in HSE06. That is also its band gap, to within 0.02 eV.", "The transition across r²SCAN+rVV10's least direct gap, at the zone-boundary point k = (0.5, 0.5, 0.5), is allowed: its Kane energy 2|p|²/m is 1.02 eV, as a mean over polarisations.", "Some polarisation reaches 1 per μm at 3.85 eV, but from 4.64 to 4.96 eV none does, and only at 5.81 eV do they all. The first polarisation lies at 25° from a and the last at 36° from c, 89° apart. In between, the strongest absorption falls back to 0.00 per μm, at 4.72 eV.", "Up to 11 eV, the mean ε₂, smoothed by 0.1 eV, has 5 peaks, of which the lowest in energy and the most prominent are 1.6 at 4.0 eV, 2.6 at 4.4 eV, 2.7 at 5.3 eV and 1.4 at 6.8 eV.", "A weaker band lies below the main absorption, and the onset at 1 per μm may be either's.", "The remaining notes are on the crystal's structure and ground state.", "Its volume ends 9% smaller than in the measured structure from which it began. The calculation leaves out thermal and zero-point expansion."]}, "run_times": {"this_property": ["HSE06 single point with band energies (80 atoms, 12 k-points, bands at 6 k-points): 26 s on 32 vCPUs (Intel Xeon).", "r²SCAN+rVV10 single point with independent-particle optics (80 atoms, 36 k-points, 257 bands, k·p interpolation between the k-points): 55 s on 16 vCPUs (Intel Xeon).", "r²SCAN+rVV10 single point with independent-particle optics (80 atoms, 36 k-points, 1 k-point for the optics, 105 empty bands): 42 s on 16 vCPUs (Intel Xeon).", "Together these used 40 vCPU-minutes."]}}